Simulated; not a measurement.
{"material": "amorphous SiO₂/largely crystalline HfO₂ with an oxide layer of 50% Sr and 50% Y", "family": "dipole layers between amorphous silica and largely crystalline hafnia", "design": {"dopant": "Sr", "codopant": "Y", "share": 50}, "added_cations_1e14_per_cm2": {"Sr": 3.63, "Y": 3.63}, "method": "Learned potentials made this structure. NEP89 quenched the two films, and PET-MAD relaxed them, and then, with every mass set to 25 u, melted the middle of the stack at 5000 K, held it at 3200 K for 4.5 ps, cooled it to 1400 K in 9 ps and then to 100 K, and relaxed it. r²SCAN at 500 eV (PAW, Γ point, dipole correction) then relaxed it for up to 12 steps, towards 0.12 eV/Å. Atoms tagged 0 stayed where the potentials put them, and those tagged 2 moved as one body. The undoped stacks' and crystalline oxides' values were calculated beforehand in the DFT code, with the same PAW files. A threshold shift is the vacuum step of a blank, which is the same stack with a layer of HfO₂, less this stack's.", "check_against_measurements": "This method missed its check: for six elements, differences between mean shifts were 0.32 V off, where 0.25 was allowed and predicting no change gives 0.44. That supports a large change's direction, and not its size. The other quantities are unchecked. Measured with Sr alone, in other stacks: the most negative of five caps of unknown dose (Kirsch et al., Applied Physics Letters, 2008), whose shifts were 0.25 to 0.6 V in size (Sivasubramani et al., VLSI Symposium 2007). Measured with Y alone, in other stacks: −0.14 V for 0.1 nm of its oxide, and −0.22 V for 0.7 nm (Zheng et al., IEEE Transactions on Electron Devices, 2022).", "limits": "There is no silicon channel, gate metal or fixed charge, and the layer was put at the interface by hand. The potentials have no explicit long-range electrostatics. PET-MAD's energies favour large dipoles more than r²SCAN's do, so it probably exaggerates differences between layers. The slab's free faces can set its gap. The melt's height is fixed by an assumed volume for each oxide, which the added thickness mostly repeats.", "note": "This is one small glass. Its step scatters from glass to glass by 0.6 to 1.2 V, depending on the layer, so only the mean of many is a prediction. A state's shares are as the DFT code divides it among the atoms, and another division would give other shares.", "zero_of_the_shifts": "The blank only adds HfO₂ to HfO₂, which should shift nothing, yet its vacuum step lies 0.26 ± 0.05 V from that of the stack with no layer, for an unknown cause. So the zero of these shifts is unsure by about that much, and those from the blank were mostly more negative than the measured ones.", "threshold_shift_of_all_cells_V": {"mean": -0.611, "standard_error": 0.078, "cells": 128, "mean_from_the_stack_with_no_layer": -0.346}, "r2SCAN": {"vacuum_step_hafnia_less_silica_eV": -0.593, "slab_gap_eV": 4.051, "highest_filled_state_shares": {"O": 0.95, "Si": 0.0, "Hf": 0.02, "Y": 0.02, "Sr": 0.01}, "lowest_empty_state_shares": {"O": 0.6, "Si": 0.09, "Hf": 0.11, "Y": 0.13, "Sr": 0.06}, "threshold_shift_V": -0.957, "largest_force_left_eV_per_angstrom": 0.084, "dopants": {"Sr": {"effective_coordination_number": 5.87, "oxygen_bond_angstrom": 2.58, "share_of_its_oxygens_on_Si": 0.5, "share_of_its_oxygens_on_Hf": 0.5}, "Y": {"effective_coordination_number": 4.33, "oxygen_bond_angstrom": 2.219, "share_of_its_oxygens_on_Si": 0.41, "share_of_its_oxygens_on_Hf": 0.59}}, "Si_O_Si_bridges": 44, "oxygens_on_one_Si": 8, "O_O_bonds": 0}, "structure_from_the_learned_potentials": {"cell_angstrom": [10.5, 10.5, 29.0], "elements": "O O Si O O O O O O O Si O O O Si Si O O Si Si O O Si Si O O Si O Si Si O Si Si Si Si Si O Si Si O Si O Si O O O O O Si O O O O O O Si O O O O O O O Si O O Si O O O O O Hf O O Hf O O O O O Hf Hf Hf O Hf O O O O Hf O O O Hf O O Hf Hf O O O O O O O Hf O O O Hf Hf Hf O O O O O O O O Hf O O O Hf Hf Hf O Hf O Hf O O Hf O O O O Hf Hf Hf O O O Y Y O Sr O Y Y Sr O O Sr O O O O Sr O", "tags": "010111010010110100001001011111000111000000000101000011110111110111111000211212212211112222212211112211211212211121122121221121121222211211221221111111111111111111", "positions_angstrom": [[8.918, 8.432, 8.308], [2.621, 9.138, 12.389], [9.775, 1.052, 7.075], [7.493, 9.928, 10.02], [9.384, 8.415, 10.99], [5.683, 1.044, 11.292], [4.837, 8.443, 7.906], [10.375, 4.116, 13.434], [6.283, 1.078, 8.522], [0.777, 1.049, 6.488], [5.987, 7.938, 12.902], [5.702, 6.305, 5.478], [0.255, 0.431, 11.163], [5.005, 6.479, 9.892], [7.134, 6.383, 6.35], [2.794, 10.113, 13.745], [3.78, 4.45, 5.223], [2.109, 9.531, 5.363], [1.842, 8.138, 6.204], [5.511, 2.351, 7.877], [10.165, 9.211, 13.203], [2.535, 3.349, 7.177], [4.111, 5.93, 5.874], [7.96, 3.72, 10.281], [6.579, 3.515, 7.654], [2.363, 9.077, 14.927], [0.383, 1.532, 9.953], [6.574, 4.555, 10.514], [8.98, 8.244, 12.561], [8.286, 8.542, 9.796], [4.159, 5.885, 7.498], [8.142, 3.76, 7.376], [2.794, 3.078, 8.746], [0.01, 0.293, 12.769], [2.503, 5.367, 10.94], [10.431, 4.148, 11.831], [8.94, 2.442, 6.775], [2.239, 0.499, 6.061], [9.228, 8.556, 6.718], [8.087, 7.658, 5.948], [5.133, 6.892, 8.341], [8.111, 5.044, 6.351], [3.501, 2.99, 5.912], [4.367, 2.756, 8.946], [4.866, 2.257, 6.402], [0.14, 2.892, 10.822], [2.849, 6.98, 5.555], [7.414, 7.217, 10.189], [3.508, 9.333, 8.236], [3.264, 0.193, 7.342], [6.653, 6.576, 7.893], [2.259, 8.384, 7.773], [7.438, 8.755, 12.882], [2.716, 7.038, 10.921], [0.887, 5.388, 11.384], [3.472, 8.477, 11.171], [0.204, 7.961, 6.261], [2.51, 4.479, 9.559], [7.828, 2.129, 10.39], [5.307, 8.018, 14.315], [5.016, 8.424, 11.688], [1.413, 0.594, 13.603], [8.663, 4.085, 8.887], [6.726, 0.881, 10.131], [3.418, 9.438, 9.849], [8.835, 4.446, 11.46], [6.353, 6.149, 10.748], [1.857, 1.856, 9.314], [9.428, 1.085, 13.646], [9.102, 10.183, 6.466], [2.8, 1.732, 5.13], [9.939, 0.973, 8.695], [10.347, 7.962, 23.443], [9.25, 6.831, 13.248], [10.457, 0.173, 18.156], [6.846, 2.714, 23.446], [3.132, 4.928, 18.153], [1.599, 4.007, 23.818], [3.346, 1.239, 22.056], [5.064, 4.817, 20.15], [10.345, 9.213, 21.86], [3.347, 2.712, 23.444], [5.194, 0.956, 18.236], [10.339, 9.015, 19.597], [8.592, 5.101, 20.208], [10.348, 4.107, 19.695], [8.597, 1.568, 23.87], [3.346, 6.49, 22.058], [6.848, 6.489, 22.058], [8.595, 9.257, 23.818], [8.597, 5.376, 22.345], [1.352, 2.709, 19.659], [10.348, 6.491, 22.054], [1.596, 1.566, 23.868], [3.424, 8.934, 19.744], [3.461, 7.57, 18.051], [1.61, 7.887, 19.853], [8.401, 0.996, 18.401], [3.347, 7.963, 23.445], [5.096, 1.566, 23.869], [6.539, 7.491, 18.105], [1.596, 5.236, 20.221], [10.346, 1.24, 22.057], [3.402, 10.274, 18.068], [6.822, 10.15, 18.117], [5.097, 6.816, 23.87], [5.896, 4.03, 15.931], [6.846, 9.212, 21.861], [10.346, 3.964, 21.863], [5.788, 2.049, 16.663], [5.096, 6.2, 18.449], [6.814, 8.781, 19.685], [6.848, 7.962, 23.445], [3.688, 2.232, 18.808], [1.448, 2.014, 16.69], [5.092, 4.007, 23.818], [8.593, 4.009, 23.82], [7.611, 5.183, 15.654], [6.847, 1.24, 22.058], [5.059, 10.302, 20.15], [8.599, 6.816, 23.87], [5.096, 0.126, 22.345], [6.602, 3.291, 14.095], [1.689, 10.409, 20.184], [3.346, 3.963, 21.86], [1.854, 1.108, 18.521], [7.043, 3.807, 19.739], [1.595, 0.127, 22.342], [8.666, 10.45, 20.149], [5.096, 5.377, 22.346], [5.096, 9.257, 23.818], [8.595, 0.128, 22.345], [6.846, 3.962, 21.862], [0.095, 7.908, 17.826], [3.14, 3.856, 19.816], [1.595, 9.257, 23.816], [8.649, 7.947, 19.702], [8.91, 2.856, 19.015], [3.347, 9.211, 21.861], [10.347, 2.713, 23.446], [1.547, 6.609, 18.204], [1.596, 5.377, 22.346], [1.595, 6.816, 23.87], [6.597, 1.944, 19.32], [6.352, 6.364, 12.388], [2.373, 4.108, 16.212], [3.816, 7.656, 15.856], [0.201, 5.062, 17.986], [1.193, 6.964, 13.546], [4.043, 3.714, 15.119], [8.178, 4.842, 13.702], [0.054, 0.678, 15.707], [6.915, 0.898, 14.537], [3.344, 4.728, 12.106], [4.931, 5.861, 16.437], [8.567, 6.402, 17.537], [8.623, 1.053, 16.399], [5.03, 7.681, 20.073], [6.511, 4.627, 18.046], [4.092, 0.493, 13.88], [4.509, 2.718, 12.74], [1.976, 6.307, 15.993]]}, "structure_after_r2SCAN": {"cell_angstrom": [10.5, 10.5, 29.0], "elements": "O O Si O O O O O O O Si O O O Si Si O O Si Si O O Si Si O O Si O Si Si O Si Si Si Si Si O Si Si O Si O Si O O O O O Si O O O O O O Si O O O O O O O Si O O Si O O O O O Hf O O Hf O O O O O Hf Hf Hf O Hf O O O O Hf O O O Hf O O Hf Hf O O O O O O O Hf O O O Hf Hf Hf O O O O O O O O Hf O O O Hf Hf Hf O Hf O Hf O O Hf O O O O Hf Hf Hf O O O Y Y O Sr O Y Y Sr O O Sr O O O O Sr O", "tags": "010111010010110100001001011111000111000000000101000011110111110111111000211212212211112222212211112211211212211121122121221121121222211211221221111111111111111111", "positions_angstrom": [[8.918, 8.432, 8.308], [2.536, 9.035, 12.333], [9.775, 1.052, 7.075], [7.509, 9.902, 9.989], [9.383, 8.382, 10.991], [5.754, 0.982, 11.314], [4.837, 8.443, 7.906], [10.494, 4.135, 13.423], [6.283, 1.078, 8.522], [0.777, 1.049, 6.488], [5.938, 7.944, 12.835], [5.702, 6.305, 5.478], [0.319, 0.285, 11.016], [5.01, 6.432, 9.874], [7.134, 6.383, 6.35], [2.71, 10.071, 13.645], [3.78, 4.45, 5.223], [2.109, 9.531, 5.363], [1.842, 8.138, 6.204], [5.511, 2.351, 7.877], [10.093, 9.217, 13.206], [2.535, 3.349, 7.177], [4.111, 5.93, 5.874], [7.975, 3.684, 10.277], [6.579, 3.515, 7.654], [2.228, 9.072, 14.84], [0.427, 1.481, 9.921], [6.608, 4.532, 10.535], [8.927, 8.23, 12.551], [8.294, 8.513, 9.794], [4.159, 5.885, 7.498], [8.142, 3.76, 7.376], [2.794, 3.078, 8.746], [-0.031, 0.264, 12.6], [2.47, 5.402, 10.874], [10.495, 4.093, 11.817], [8.94, 2.442, 6.775], [2.239, 0.499, 6.061], [9.228, 8.556, 6.718], [8.087, 7.658, 5.948], [5.133, 6.892, 8.341], [8.111, 5.044, 6.351], [3.501, 2.99, 5.912], [4.367, 2.756, 8.946], [4.866, 2.257, 6.402], [0.244, 2.794, 10.878], [2.849, 6.98, 5.555], [7.42, 7.188, 10.179], [3.508, 9.333, 8.236], [3.264, 0.193, 7.342], [6.653, 6.576, 7.893], [2.259, 8.384, 7.773], [7.387, 8.768, 12.806], [2.676, 7.051, 10.737], [0.853, 5.376, 11.291], [3.421, 8.463, 11.107], [0.204, 7.961, 6.261], [2.493, 4.471, 9.525], [7.855, 2.096, 10.349], [5.271, 8.093, 14.24], [4.963, 8.403, 11.617], [1.36, 0.57, 13.443], [8.663, 4.085, 8.887], [6.757, 0.851, 10.116], [3.398, 9.486, 9.835], [8.904, 4.346, 11.437], [6.353, 6.124, 10.736], [1.888, 1.828, 9.276], [9.356, 1.119, 13.33], [9.102, 10.183, 6.466], [2.8, 1.732, 5.13], [9.939, 0.973, 8.695], [10.272, 7.686, 23.059], [9.154, 6.808, 13.23], [10.394, -0.093, 17.792], [6.772, 2.439, 23.061], [3.036, 4.639, 17.74], [1.525, 3.732, 23.433], [3.272, 0.963, 21.671], [4.975, 4.565, 19.795], [10.271, 8.938, 21.475], [3.272, 2.437, 23.059], [5.121, 0.692, 17.846], [10.271, 8.763, 19.237], [8.524, 4.834, 19.806], [10.276, 3.812, 19.307], [8.522, 1.293, 23.485], [3.272, 6.214, 21.673], [6.773, 6.213, 21.673], [8.521, 8.982, 23.433], [8.523, 5.101, 21.96], [1.284, 2.44, 19.29], [10.273, 6.216, 21.669], [1.521, 1.291, 23.483], [3.348, 8.682, 19.393], [3.369, 7.294, 17.777], [1.526, 7.63, 19.52], [8.303, 0.735, 18.032], [3.272, 7.688, 23.06], [5.022, 1.291, 23.485], [6.476, 7.226, 17.786], [1.511, 4.979, 19.825], [10.272, 0.965, 21.672], [3.35, 9.99, 17.675], [6.729, 9.883, 17.736], [5.023, 6.541, 23.485], [5.747, 3.844, 15.647], [6.771, 8.937, 21.476], [10.271, 3.688, 21.479], [5.698, 1.834, 16.305], [5.021, 5.961, 18.119], [6.732, 8.54, 19.329], [6.774, 7.686, 23.06], [3.63, 1.938, 18.498], [1.341, 1.771, 16.371], [5.018, 3.732, 23.434], [8.519, 3.733, 23.435], [7.538, 4.969, 15.507], [6.772, 0.964, 21.673], [4.989, 10.045, 19.776], [8.525, 6.541, 23.485], [5.022, -0.149, 21.96], [6.496, 3.239, 13.812], [1.624, 10.146, 19.803], [3.272, 3.688, 21.475], [1.811, 0.854, 18.155], [6.966, 3.527, 19.371], [1.521, -0.148, 21.958], [8.589, 10.199, 19.772], [5.022, 5.102, 21.961], [5.022, 8.982, 23.433], [8.521, -0.148, 21.96], [6.772, 3.686, 21.477], [0.014, 7.625, 17.495], [3.07, 3.598, 19.418], [1.52, 8.982, 23.431], [8.575, 7.711, 19.371], [8.823, 2.604, 18.611], [3.272, 8.936, 21.476], [10.272, 2.437, 23.061], [1.476, 6.332, 17.895], [1.521, 5.102, 21.961], [1.521, 6.541, 23.485], [6.532, 1.67, 18.937], [6.308, 6.368, 12.363], [2.092, 3.892, 15.787], [3.718, 7.533, 15.644], [0.16, 4.752, 17.585], [1.092, 6.911, 13.479], [3.88, 3.512, 14.869], [8.143, 4.74, 13.614], [-0.024, 0.351, 15.464], [6.811, 0.77, 14.142], [3.307, 4.819, 12.068], [4.858, 5.727, 16.091], [8.518, 6.154, 17.329], [8.521, 0.752, 16.047], [4.957, 7.429, 19.739], [6.351, 4.34, 17.712], [4.021, 0.43, 13.704], [4.394, 2.679, 12.557], [1.9, 6.163, 15.692]]}, "run_times": ["melt and quench of 2 cells with the learned potential PET-MAD, 64 runs (162 atoms): 1,998 to 7,492 s each on 4 vCPUs (AMD EPYC, Intel Xeon).", "r²SCAN relaxation, 128 runs (162 atoms): 122 to 1,138 s each on 16 vCPUs (AMD EPYC, Intel Xeon).", "HSE06 single point, 4 runs (162 atoms): 464 to 1,174 s each on 16 vCPUs (AMD EPYC, Intel Xeon)."]}